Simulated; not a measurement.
{"formula": "RuGe", "space_group": "P2_13", "property": "point defect", "of": {"defect": "Ge vacancy"}, "method": {"name": "DD-RSH-CAM supercell at one k-point, with the atoms held where r²SCAN left them after a search in PBEsol, and corrected for its size, with a higher spin's energy counted from its closed shell's by a second code", "program": "VASP 6.6.1, with our DFT code for the band gap and the permittivities, our DFT code for the energy of a higher spin against its closed shell, and pydefect 0.10.1 for the correction", "known_error": "This sort of defect wasn't checked systematically, but donors' levels deeper than 0.1 eV were 0.4 eV from measured ones on average, and anion vacancies' 0.2 eV. None of those checks against measurement had a state whose energy was counted from its closed shell's by a second code, as one is here."}, "notes": ["Those differ slightly, which adds to the error of any difference between the runs, and can by itself fail a check.", "VASP then ran DD-RSH-CAM on three of the defect's structures and on the perfect cell, with the atoms held. Those are the states that were stable in r²SCAN or might become so, and the hybrid hasn't tested any other charge. The valence-band top is the perfect cell's highest level, moved by r²SCAN's step from its k-point to the true top, and the gap of 0.4 eV is DD-RSH-CAM's by our DFT code. DD-RSH-CAM's share of exact exchange falls from 100% at short range to 2% at long range, which is the inverse of the crystal's electronic permittivity, and is half way between at 0.3 Å. Where a band edge is made of d levels whose shell isn't full, DD-RSH-CAM's gap can be far too wide: by 1 to 3 eV in the monoxides from MnO to NiO (Liu et al., 2020, J. Phys.: Condens. Matter 32, 015502). In our tests it is 0.7 eV too wide in TiO₂, whose shell is empty, and in LiCoO₂, whose cobalt has no moment, it is 6.5 eV where HSE06 gives 4.2.", "The remaining notes are on the crystal's structure and ground state.", "In an intermetallic compound, boride, carbide or silicide of a transition metal, the gap in r²SCAN can be too wide as well as too narrow."], "caution": "Some of these results are doubtful; see the notes after them.", "structure": {"cell": {"a": 4.854}, "sites": [["Ru", "4a", 0.3727, 0.3727, 0.3727], ["Ge", "4a", 0.6639, 0.6639, 0.6639]], "relaxed_in": "r²SCAN", "starting_structure": "a calculated one from the Materials Project"}, "values": {"host_band_gap_eV": 0.35, "stable_charges": [0, -1, -2], "further_charges_may_be_stable": true, "transition_levels": [{"charges": "0/-1", "above_valence_band_eV": null, "below_conduction_band_eV": null}, {"charges": "-1/-2", "above_valence_band_eV": 0.1, "below_conduction_band_eV": 0.26}]}, "ground_state": {"method": "r²SCAN", "program": "our DFT code", "energy_above_hull_meV_per_atom": 7, "magnetic_order": "none"}, "notes_on_the_results": {"notes": ["Charges from +2 to −2 were calculated, in a supercell of 64 atoms whose images lie 9.7 Å apart. There, at one mean-value k-point, away from Γ, VASP relaxed ten defect structures with PBEsol, and then, with r²SCAN, the best at each charge that the defect held. A relaxation stops, often at its first step in the second functional, once it is predicted to gain under 4 meV more in the first or 8 meV in the second, and that gain is counted. One that runs out of steps may have up to 50 meV left. The size correction (after Kumagai and Oba) uses a static permittivity of 54, from our DFT code's perturbation theory with r²SCAN. That functional gives this crystal a direct gap of only 0.29 eV, so the permittivity is a rough one, from a coarse k-mesh that avoids the points of high symmetry.", "As the Fermi level rises through the gap, the defect's charge goes from 0 to −1, then −2. (0/−1) isn't settled: at a charge of 0, a further hole may well be held like the one before it, but this method can't show by how much. (−1/−2) lies 0.10 eV above the valence-band top and 0.26 eV below the conduction-band bottom. It isn't known whether the defect can turn positive.", "At a charge of −1, with one unpaired electron and 62% of the atoms' spin on three Ru, its 7 nearest Ru (at first 2.45 to 2.80 Å away) move by under 0.05 Å on average. At a charge of −2, with two unpaired electrons and 75% of the atoms' spin on three Ru, its 7 nearest Ru (at first 2.45 to 2.80 Å away) move by under 0.05 Å on average.", "Where a closed shell's last filled and first empty orbitals lay close in energy and were at least partly localised, our DFT code relaxed it in r²SCAN both without spin and as a triplet. For the charge of −2, where they lay 0.09 eV apart, the triplet was then relaxed in VASP too, and there it lies 0.09 eV lower than the closed shell, and so takes its place. So the spin at −2 is unsure in r²SCAN. Our DFT code then ran DD-RSH-CAM on both spins, each held at its own structure in r²SCAN. The higher spin's energy is VASP's for the closed shell plus our DFT code's difference, and its atoms' spins are our DFT code's, by Hirshfeld's partition. In DD-RSH-CAM the triplet at −2 is 0.14 eV lower than the closed shell, and takes its place. That is too near for DD-RSH-CAM to settle the spin. No state with opposed spins and no net moment was sought.", "That near the conduction-band bottom, and at so high a charge, (−1/−2) may not lie in the gap at all, given the error of the correction for the cell's size.", "These further numbers aren't settled. By DD-RSH-CAM's own states, at 0, −1 and −2, (0/−1) lies 0.09 eV inside the valence band. The energy of so spread a hole depends on the cell. At its one k-point, the perfect crystal's highest filled level lies 0.09 eV below the valence-band top, and the hole gains up to 0.05 eV by exchange with itself.", "Each charge's spin was chosen in PBEsol, unless a triplet was run as above, and at a k-point that splits degenerate levels, so a higher one may be the true one.", "The remaining notes are on the crystal's structure and ground state.", "Learned potentials relaxed some other structures of this formula and put them higher, and DFT didn't calculate them, so one may still be lower."]}, "run_times": {"this_property": ["Our DFT code, r²SCAN DFPT permittivity and Born charges with their ground state (8 atoms, 432 k-points, 1,024-point k-mesh for the density and further k-points of its own for the field's response): 41 s on 16 vCPUs (AMD EPYC).", "Our DFT code, RPA@r²SCAN dielectric matrix at one q-point with its ground state (8 atoms, 4 k-points, 1,027 empty bands, 150 eV screening cutoff): 8 s on 16 vCPUs (AMD EPYC).", "Our DFT code, DD-RSH-CAM single point (8 atoms, 128 k-points): 25 s on 16 vCPUs (AMD EPYC).", "Our DFT code, DD-RSH-CAM's screened stand-in single point with band energies, 2 runs (8 atoms, 128 k-points): 41 s (bands at 2 k-points) and 2.5 min (bands at 14 k-points) on 16 vCPUs (AMD EPYC).", "Our DFT code, r²SCAN single point (8 atoms, 5×5×5 k-mesh): 4 s on 4 vCPUs (AMD EPYC 9R45).", "Our DFT code, HSE06 single point with band energies, 4 runs (8 atoms, 128 k-points): from 33 s (bands at 2 k-points) to 2.5 min (bands at 15 k-points) on 16 vCPUs (AMD EPYC), summing to 7.3 min.", "Our DFT code, r²SCAN single point with band energies (8 atoms, 250 k-points, bands at 4 k-points): 8 s on 4 vCPUs (AMD EPYC).", "Our DFT code, r²SCAN DFPT permittivity and Born charges with their ground state (8 atoms, 5×5×5 k-mesh): 4.9 min on 4 vCPUs (AMD EPYC).", "Our DFT code, r²SCAN DFPT Γ-point phonons with their ground state (8 atoms, 5×5×5 k-mesh): 17 min on 4 vCPUs (AMD EPYC).", "pydefect, finite-size charge corrections, 15 runs: 2 to 4 s each on 4 vCPUs, summing to 40 s.", "Our DFT code, r²SCAN relaxation of a supercell's atoms, to compare its spins, 2 runs (63 atoms, 1 k-point): 47 s (2 steps) and 2.7 min (spin-polarised, 3 steps) on 4 vCPUs (Intel Xeon).", "Our DFT code, DD-RSH-CAM single point of a supercell, to compare its spins, 2 runs (63 atoms, 1 k-point): 1.9 min and 7.8 min (spin-polarised) on 4 vCPUs (Intel Xeon).", "Its runs, timed or not, include those on the perfect crystal, and the semilocal search for the defect's structures."]}}